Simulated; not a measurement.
{"formula": "NiBi2", "space_group": "Pnma", "property": "Bader charges", "method": {"name": "r²SCAN+rVV10, with Bader's analysis of the density", "program": "our DFT code", "known_error": "In our tests on over 100 crystals, our DFT code's and VASP's mean charges of an element differed by 0.01 e in the median, and by about 0.3 e at most, in perchlorates, where our DFT code's match a calculation with all the electrons."}, "notes": ["Sites are numbered by element in the order of the structure's list, and are given only where an element's atoms differ by 0.05 e or more.", "A Bader charge is not an oxidation state: in a salt it's usually smaller, and in an alloy it also counts how the atoms share the space.", "Our own script averages the atoms' charges, and gives any maximum of the density on a bond between two like atoms of a non-metal or metalloid to those atoms.", "Electrons between the atoms, as in an electride, count as an atom's unless the density has a maximum there.", "The values leave out spin–orbit coupling."], "caution": "The crystal's structure or ground state is in some doubt; see the notes after the results.", "values": {"mean_charges_e": {"Ni": -0.29, "Bi": 0.14}, "charges_of_unlike_sites_e": {"Bi1": 0.21, "Bi2": 0.07}, "mean_basin_volumes_Å3": {"Ni": 13.7, "Bi": 28.2}}, "structure": {"cell": {"a": 5.544, "b": 4.031, "c": 12.54}, "sites": [["Ni", "4c", 0.1448, 0.25, 0.0211], ["Bi", "4c", 0.138, 0.25, 0.4115], ["Bi", "4c", 0.3801, 0.25, 0.6637]], "relaxed_in": "r²SCAN+rVV10", "starting_structure": "a calculated one from the Open Quantum Materials Database"}, "ground_state": {"method": "r²SCAN+rVV10", "program": "our DFT code", "energy_above_hull_meV_per_atom": 13, "magnetic_order": "none"}, "notes_on_the_results": {"notes": ["The remaining notes are on the crystal's structure and ground state.", "The crystal lies 13 meV per atom above another structure of this formula, one built by analogy with a form of NiSb₂, in space group Pnnm.", "Another structure of this formula, a measured one (COD 4003075) in space group C2/m, lies 9 meV per atom below the crystal."]}, "run_times": {"this_property": ["Our DFT code, r²SCAN+rVV10 single point with Bader charges (12 atoms, 324 k-points): 31 s on 16 vCPUs (Intel Xeon)."]}}